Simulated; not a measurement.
{"formula": "ScSbSe3", "space_group": "R3m", "property": "point defect", "of": {"defect": "interstitial Sb"}, "method": {"name": "HSE06 supercell at one k-point, with the atoms held where r²SCAN+rVV10 left them after a search in PBEsol, and corrected for its size", "program": "VASP 6.6.1, with our DFT code for the band gap and the permittivities, and pydefect 0.10.1 for the correction"}, "notes": ["Charges from +3 to −3 were calculated, in a supercell of 50 atoms whose images lie 10.4 Å apart. There, at one mean-value k-point, away from Γ, VASP relaxed 26 defect structures with PBEsol, and then, with r²SCAN+rVV10, the best at each charge that the defect held. A relaxation stops, often at its first step in the second functional, once it is predicted to gain under 4 meV more in the first or 8 meV in the second, and that gain is counted. One that runs out of steps may have up to 50 meV left. The size correction (after Kumagai and Oba) uses a static permittivity of 12 to 53 by axis.", "Each charge's spin was chosen at a k-point that splits degenerate levels, and in PBEsol unless another came close there, so a higher one may be the true one. Only its likeliest places were calculated, so a lower one may have been missed. Only the nearest neighbours are listed, so longer bonds may be left out.", "The remaining notes are on the crystal's structure and ground state.", "Without spin–orbit coupling, a narrow gap in r²SCAN+rVV10 of a compound of Sb, Te, Hg or Tl can be too wide as well as too narrow.", "With spin–orbit coupling a gap in r²SCAN+rVV10 is usually too narrow, so it needn't be nearer the real one than the gap without."], "caution": "Some of these results are doubtful; see the notes after them.", "values": {"host_band_gap_eV": 1.24}, "structure": {"cell": {"a": 3.935, "c": 28.501}, "sites": [["Sc", "3a", 0, 0, 0], ["Sb", "3a", 0, 0, 0.2031], ["Se", "3a", 0, 0, 0.38], ["Se", "3a", 0, 0, 0.6077], ["Se", "3a", 0, 0, 0.8157]], "relaxed_in": "r²SCAN+rVV10", "starting_structure": "a calculated one, made by putting other elements into a structure from the Materials Project or the Crystallography Open Database and relaxing it with the learned potential PET-OMat"}, "ground_state": {"method": "r²SCAN+rVV10", "program": "our DFT code", "energy_above_hull_meV_per_atom": 41, "magnetic_order": "none"}, "notes_on_the_results": {"notes": ["VASP then ran HSE06 on six of the defect's structures and on the perfect cell, with the atoms held. Those are the states that were stable in r²SCAN or might become so, and the hybrid hasn't tested any other charge. The valence-band top is the perfect cell's highest level, moved by r²SCAN's step from its k-point to the true top, and the gap of 1.2 eV is HSE06's by our DFT code. These values leave out spin–orbit coupling, which narrows the ground state's gap by 0.26 eV.", "As the Fermi level rises through the gap, the defect's charge seems to go from +3 to −1, then −2. (+3/−1) isn't settled: at a charge of 0, not every starting structure settled in the search for a distortion that traps its hole. Whatever that state's energy, the charges +1 and −1 cross 0.34 eV above the valence-band top and 0.90 eV below the conduction-band bottom, so the acceptor level is at least that deep. The charge of +3 may not be stable at all, since the state at a charge of 0 may lie lower. (−1/−2) lies 0.85 eV above the valence-band top and 0.39 eV below the conduction-band bottom.", "Counting from the valence-band top, the study from r²SCAN+rVV10's energies, in the same gap, has (+3/−1) unsettled at 0.42 eV; (−1/−2) at 0.75 eV.", "At a charge of +3, it has 6 Se at 2.67 to 2.92 Å and 1 Sc at 3.12 Å. At a charge of −1, it has 4 Se at 2.66 to 2.94 Å and 1 Sb at 2.95 Å, and one Sb atom has moved 1.1 Å off its site. At a charge of −2, with one unpaired electron and 47% of the atoms' spin on one Sb, it has 4 Se at 2.69 to 3.28 Å and 1 Sb at 2.97 Å, and one Se atom has moved 1.1 Å away from it.", "At a charge of −3 at least one starting structure didn't settle, or rearranged the whole cell, and is left out. The search stops at a charge of +3, though the defect has more electrons to lose. So a level may be missing where the Fermi level is low. Not every starting structure settled in the search for a distortion that traps a hole at a charge of −1, so a lower state at a charge of 0 may have been missed.", "These further numbers aren't settled. By HSE06's own states, at +3, +2, +1, −1, −2 and −3, (+3/−1) lies 0.51 eV above the valence-band top.", "The remaining notes are on the crystal's structure and ground state.", "Another structure of this formula, one from Alexandria in space group P2_1/m, lies 14 meV per atom below the crystal."], "on_the_method": {"known_error": "This sort of defect wasn't checked systematically, but donors' levels deeper than 0.1 eV were 0.3 eV from measured ones on average, and anion vacancies' 0.5 eV."}}, "run_times": {"this_property": ["Our DFT code, r²SCAN single point, 2 runs (5 atoms): 6 s (100 k-points) and 7 s (392 k-points) on 4 vCPUs (AMD EPYC).", "Our DFT code, r²SCAN single point with band energies, 4 runs (5 atoms, 100 k-points): from 7 s (bands at 60 k-points) to 9 s (bands at 19 k-points) on 4 vCPUs (AMD EPYC), summing to 31 s.", "Our DFT code, HSE06 single point with band energies (5 atoms, 121 k-points, bands at 3 k-points): 56 s on 16 vCPUs (AMD EPYC).", "Our DFT code, r²SCAN single point with band energies (5 atoms, 169 k-points, bands at 4 k-points): 7 s on 4 vCPUs (AMD EPYC).", "Our DFT code, r²SCAN DFPT Γ-point phonons, permittivity and Born charges with their ground state (5 atoms, 242 k-points, further k-points of its own for the field's response): 38 s on 16 vCPUs (AMD EPYC).", "pydefect, finite-size charge corrections, 39 runs: 2 to 3 s each on 4 vCPUs, summing to 90 s.", "Its runs, timed or not, include those on the perfect crystal, and the semilocal search for the defect's structures."]}}